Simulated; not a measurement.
{"formula": "Ca6P2NS", "space_group": "P2_1/c", "property": "magnetic ground state among collinear orders", "method": {"name": "r²SCAN", "program": "dft", "known_error": "On metals with no moment on V to Ni or in an f shell in our tests, it told rightly whether a magnet has a net moment or is an antiferromagnet in 4 of 7, gave moments to 7 of 18 that have no magnetic order, and made weak magnets' moments several times too large. Its competing phases and elements may have used any of our builds. Put on one zero, their energies agreed within 0.13 meV per atom in nine of ten, but about one magnetic run in fifty ended in another state."}, "notes": ["The moments are spins alone, and a site's is that within a sphere whose radius is about 0.4 of its atom's shortest bond.", "A label such as Ca1 counts that element's sites, in the structure's order.", "The polarisation is averaged over about 0.1 eV."], "caution": "Some of these results are doubtful; see the notes after them.", "structure": {"cell": {"a": 6.629, "b": 7.381, "c": 11.658, "beta": 124.38}, "sites": [["Ca", "4e", 0.1069, 0.0479, 0.2323], ["Ca", "4e", 0.232, 0.7093, 0.0645], ["Ca", "4e", 0.3595, 0.1731, 0.0613], ["P", "4e", 0.2861, 0.0909, 0.7491], ["N", "2a", 0, 0, 0], ["S", "2d", 0.5, 0, 0.5]], "relaxed_in": "r²SCAN", "starting_structure": "a calculated one from the Alexandria database"}, "values": {"magnetic_order": "ferromagnetic", "kind_of_order_is_decided_in_this_method": false, "net_moment_μB_per_formula_unit": 1.0, "magnetisation_T": 0.049, "site_moments_μB": {"Ca1": 0.04, "Ca2": 0.03}, "spin_polarisation_at_fermi_level_percent": 99, "list_of_orders": [{"order": "parallel spins", "energy_meV_per_magnetic_atom": 0}, {"order": "no moments", "energy_meV_per_magnetic_atom": 17.1}]}, "ground_state": {"method": "r²SCAN", "program": "dft", "energy_above_hull_meV_per_atom": 91}, "notes_on_the_results": {"notes": ["A rougher run with slight opposed spins ended close enough in energy to parallel spins that those may not be the lowest, so the kind of order isn't decided.", "By their coarse meshes of k-points, the list's energies can be several meV off.", "DFT often gives a metal weak moments that the real one lacks, so this one's may not be real.", "This is the lowest state found from eight collinear starts. The list's distances and energies, per Ca, are from rougher runs with fewer k-points, on the structure relaxed from parallel spins. With the two compared states relaxed and with the full k-points, the best other state lies 16.4 meV per Ca higher. Most of the moment lies outside the spheres of the atoms that count as magnetic, so these energies aren't couplings between those atoms' spins. One rougher run, whose opposed spins are slight within the atomic spheres, ended 4.2 meV per Ca above parallel spins, and isn't counted among the other states. So parallel spins may lead by less or not at all.", "The minority spin has a gap of 2.18 eV, with the Fermi level within 0.05 eV of its upper edge.", "The ground state's bands, in r²SCAN, touch or overlap only slightly, and that functional can close a real gap."]}}